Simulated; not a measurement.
{"formula": "SrCu2Zn5", "space_group": "Immm", "property": "orbital make-up of the electronic states", "method": {"name": "r²SCAN, with Löwdin's projections of the states", "program": "our DFT code", "known_error": "In our tests on 61 crystals, our DFT code and VASP agreed within 0.05 eV on a centre and 1 point on a share nine times in ten, but another choice of orbitals often changes a share by 10 to 60% of itself, and typically moves a centre by 0.1 eV, or by 0.3 for an early metal's d and 0.7 for a metal's p."}, "notes": ["Our DFT code projects the states on free atoms' orbitals, made orthogonal by Löwdin's method, and our own script averages over energy, so counts and shares are approximate.", "A shell's centre is the mean energy of the middle 80% of its filled states, over all its element's atoms, and its marks are the means around their 10% and 90% points. Its count includes its share of the bonds, so a formally empty shell has one too.", "In our tests against measurement (in arXiv:1505.05245 and arXiv:2007.11150), r²SCAN put the d states of Zn and Cd 1.6 to 3.2 eV too high.", "Energies are from the Fermi level, and states are counted down to −12 eV, or −17 for Zn 3d. A shell may have gaps between its marks, so its centre is a mean and needn't be a level. Weight in a distant band can pull a mark far out, and the centre too.", "Densities of states are of both spins, and are converged to about 5%, except beside narrow peaks and in dips. Those at the Fermi level are averaged over about 0.1 eV, so beside a steep edge they take in its tail.", "The empty d shell of Sr is projected on for the shares, and not for the counts.", "The d shell of Sr is wide enough to take in part of the neighbours' states, so its weight at the Fermi level can be too high."], "caution": "Some of these results are doubtful; see the notes after them.", "values": {"filled_shells": {"Cu 3d": {"electrons_per_atom": 9.8, "centre_eV": -3.3, "lower_mark_eV": -4.0, "upper_mark_eV": -2.7}, "Zn 3d": {"electrons_per_atom": 10.0, "centre_eV": -7.38, "lower_mark_eV": -7.8, "upper_mark_eV": -7.0}}, "states_at_the_fermi_level_per_eV_per_atom": 0.41, "mean_states_per_eV_per_atom_in_ranges_from_the_fermi_level": {"−1.5 to 0 eV": 0.37, "−0.3 to 0 eV": 0.43, "0 to 0.3 eV": 0.4, "0 to 1.5 eV": 0.32}, "shares_at_the_fermi_level_percent": {"Sr 4d": 26, "Cu 3d": 4, "Zn 3d": 1, "the rest": 69}, "states_at_the_fermi_level_per_eV_per_atom_of_its_element": {"Sr 4d": 0.84, "Cu 3d": 0.073, "Zn 3d": 0.007}}, "structure": {"cell": {"a": 4.016, "b": 7.134, "c": 9.644}, "sites": [["Sr", "2a", 0, 0, 0], ["Cu", "4j", 0.5, 0, 0.2541], ["Zn", "2d", 0.5, 0, 0.5], ["Zn", "8l", 0, 0.1824, 0.3445]], "relaxed_in": "r²SCAN", "starting_structure": "a calculated one from the Alexandria database"}, "ground_state": {"method": "r²SCAN", "program": "our DFT code", "energy_above_hull_meV_per_atom": 77, "magnetic_order": "none"}, "notes_on_the_results": {"notes": ["Within 1.5 eV of the Fermi level the density of states, per eV and atom and averaged over about 0.1 eV, is highest (0.44) at −0.20 eV. Within 1.5 eV of the Fermi level it is lowest (0.21) at +1.40 eV.", "The rest of the states lies in shells that aren't named, such as most elements' outer s, or in no orbital, as between the atoms. At the Fermi level it is so large that the named shells are a poor description. Most metals' empty p shells aren't projected on, so their neighbours' counts and shares take in part of that weight."]}, "run_times": {"this_property": ["Our DFT code, r²SCAN single point with density of states, 2 runs (8 atoms, 10×10×10 k-mesh, 19×19×19 k-mesh for the density of states): 45 to 52 s each on 16 vCPUs.", "Of these, the runs added for the analysis of the shells (methods run: r²SCAN) used 12 vCPU-minutes.", "Of these, the runs added for the analysis of the Fermi level (methods run: r²SCAN) used 14 vCPU-minutes.", "A calculation may also rest on runs that weren't added for it."]}}